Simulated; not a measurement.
{"formula": "K8SnSb4", "space_group": "Fd-3m", "property": "electric field gradients and quadrupole couplings", "method": {"name": "r²SCAN+rVV10", "program": "dft", "known_error": "In our tests on 74 crystals, 83 quadrupole couplings of various elements lay typically 10% from the measured ones, and within 25% four times in five, though small ones can be far off."}, "notes": ["The gradients are for atoms at rest. Vzz is the tensor's principal value of largest size. A coupling is the size of eQVzz/h, for the isotope's tabulated quadrupole moment Q (Stone, IAEA, INDC(NDS)-0833, 2021). A site's number counts its element's sites in the structure's order.", "Spin–orbit coupling is left out, which can move the gradients at and beside Sn and Sb. In our tests it moved some heavy elements' by next to nothing, and Bi's in Bi₂Se₃ by over half.", "The remaining notes are on the crystal's structure and ground state.", "With spin–orbit coupling a gap in r²SCAN+rVV10 is usually too narrow, so it needn't be nearer the real one than the gap without."], "caution": "The crystal's structure or ground state is in some doubt; see the notes after the results.", "values": {"sites": {"K1": {"Vzz_1e21_V_per_m2": -1.5, "asymmetry": 0.0, "isotope": "39K", "quadrupole_coupling_size_MHz": 2.19, "highest_NQR_line_MHz": 1.1}, "K2": {"Vzz_1e21_V_per_m2": -1.45, "asymmetry": 0.19, "isotope": "39K", "quadrupole_coupling_size_MHz": 2.11, "highest_NQR_line_MHz": 1.06}, "Sn": {"Vzz_1e21_V_per_m2": 0.0}, "Sb": {"Vzz_1e21_V_per_m2": 38.4, "asymmetry": 0.0, "Vzz_axis": "along ⟨111⟩ (towards a neighbouring Sn)", "isotope": "121Sb", "quadrupole_coupling_size_MHz": 505, "highest_NQR_line_MHz": 151}}}, "structure": {"origin_choice": 2, "cell": {"a": 16.224}, "sites": [["K", "16c", 0, 0, 0], ["K", "48f", 0.3986, 0.125, 0.125], ["Sn", "8a", 0.125, 0.125, 0.125], ["Sb", "32e", 0.2283, 0.2283, 0.2283]], "relaxed_in": "r²SCAN+rVV10", "starting_structure": "a measured one from the Crystallography Open Database"}, "ground_state": {"method": "r²SCAN+rVV10", "program": "dft", "energy_above_hull_meV_per_atom": 0, "magnetic_order": "none"}, "notes_on_the_results": {"notes": ["Among the atoms of Sb, Vzz lies along 4 different directions.", "By Löwdin's projections, Sb's p orbital along the axis of Vzz holds 1.10 electrons, and the two across it 1.67 each on average. These counts move charge from anions to cations, so they compare only between sites with like neighbours, and to about 0.03 electron. In our tests such counts followed large changes of a gradient, but not always those of about 10%.", "The remaining notes are on the crystal's structure and ground state.", "The ground state's band edges weren't searched for again with spin–orbit coupling, so its gap with that may be too wide.", "In r²SCAN+rVV10, a gap as narrow as this crystal's is often half the real one, or less."]}, "run_times": {"this_property": ["r²SCAN+rVV10 single point with electric field gradients (26 atoms, 4×4×4 k-mesh): 19 s on 16 vCPUs (AMD EPYC).", "r²SCAN+rVV10 single point (26 atoms, 4×4×4 k-mesh): 28 s on 16 vCPUs (AMD EPYC).", "Together these used 13 vCPU-minutes."]}}